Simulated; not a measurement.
{"formula": "Sr2ZnSn2OS6", "space_group": "P-42_1m", "property": "the gap in a hybrid whose share of exact exchange follows the crystal's screening", "method": {"name": "a dielectric-dependent hybrid, starting from the crystal as relaxed in r²SCAN", "program": "dft", "run_in": "DD-r²SCANH with spin–orbit coupling", "in_general": "DD-r²SCANH is r²SCAN with a share 1/ε∞ of exact exchange at every range. Elements beyond Ni bring spin–orbit coupling, except beside some lanthanides. Zero-point motion, narrowing wide gaps by up to 1 eV, is omitted. Allowing for both, over 39 solids (Riemelmoser et al., 2026, Nat. Commun. 17, 8323) its mean error was 0.1 eV for gaps under 4.5 eV and 0.4 above. HSE06 rivals it only below 2 eV. The DFT code gives the permittivity and the levels, and our own scripts find the band edges among them.", "caveats": ["This hybrid has no fitted number, but its authors chose r²SCAN as its base by agreement with measured band gaps, and this crystal may have been among those compared."]}, "notes": ["The DFT code calculated the crystal as relaxed in r²SCAN, with no atom moved, in the dielectric-dependent hybrid DD-r²SCANH, which here is r²SCAN with 21.7% exact exchange at every range."], "structure": {"cell": {"a": 9.702, "c": 6.367}, "sites": [["Sr", "4e", 0.1569, 0.6569, 0.4906], ["Zn", "2a", 0, 0, 0], ["Sn", "4e", 0.3669, 0.8669, 0.931], ["O", "2c", 0, 0.5, 0.2094], ["S", "4e", 0.3662, 0.8662, 0.2978], ["S", "8f", 0.0631, 0.1635, 0.2489]], "relaxed_in": "r²SCAN", "starting_structure": "a measured one from the Crystallography Open Database"}, "values": {"band_gap_by_DD-r²SCANH_in_eV": 3.88, "excess_of_the_least_direct_gap_over_the_band_gap_by_DD-r²SCANH_in_eV": 0.01, "electronic_permittivity_by_r²SCAN": 4.61}, "notes_on_the_results": {"notes": ["That share is the inverse of the electronic permittivity, which by perturbation theory in r²SCAN is 4.61, the mean of the principal values 4.48, 4.48 and 4.88.", "Band gap in DD-r²SCANH, with spin–orbit coupling: 3.88 eV, indirect, from M to Γ. The least direct gap is 3.89 eV, at Γ. Without the coupling the band gap is the same. The change that the coupling makes was found on a coarser k-mesh."]}, "run_times": {"this_calculation": ["r²SCAN DFPT permittivity and Born charges with their ground state (24 atoms, 24 k-points, further k-points of its own for the field's response): 31 s on 16 vCPUs (AMD EPYC).", "r²SCAN-based global hybrid single point (24 atoms, 16 k-points): 61 s on 32 vCPUs (AMD EPYC).", "r²SCAN+SOC single point with band energies (24 atoms, 12 k-points, with a search for the band edges over many further k-points): 88 s on 16 vCPUs (Intel Xeon).", "r²SCAN-based global hybrid single point with band energies (24 atoms, 8 k-points, bands at 2 k-points): 2.0 min on 16 vCPUs (Intel Xeon).", "r²SCAN-based global hybrid+SOC single point (24 atoms, 8 k-points): 10 min on 16 vCPUs (AMD EPYC).", "Together these used 4.4 vCPU-hours."]}}